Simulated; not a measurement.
{"formula": "Sc8PtGa2", "space_group": "C2/m", "property": "electric field gradients and quadrupole couplings", "method": {"name": "r²SCAN", "program": "dft", "known_error": "These runs use's own PAW data, which differ from the ground state's."}, "notes": ["The gradients are for atoms at rest. Vzz is the tensor's principal value of largest size. A coupling is the size of eQVzz/h, for the isotope's tabulated quadrupole moment Q (Stone, IAEA, INDC(NDS)-0833, 2021). A site's number counts its element's sites in the structure's order.", "Spin–orbit coupling is left out, which can move the gradients at and beside Pt. In our tests it moved some heavy elements' by next to nothing, and Bi's in Bi₂Se₃ by over half.", "We haven't compared a gradient at Pt with measurement, so the known error doesn't cover it."], "caution": "Some of these results are doubtful; see the notes after them.", "values": {"sites": {"Sc1": {"Vzz_1e21_V_per_m2": -2.43, "asymmetry": 0.83, "isotope": "45Sc", "quadrupole_coupling_size_MHz": 12.9, "highest_NQR_line_MHz": 2.57}, "Sc2": {"Vzz_1e21_V_per_m2": -3.2, "asymmetry": 0.22, "isotope": "45Sc", "quadrupole_coupling_size_MHz": 17.0, "highest_NQR_line_MHz": 3.63}, "Sc3": {"Vzz_1e21_V_per_m2": -1.86, "asymmetry": 0.98, "isotope": "45Sc", "quadrupole_coupling_size_MHz": 9.9, "highest_NQR_line_MHz": 1.9}, "Sc4": {"Vzz_1e21_V_per_m2": 1.9, "asymmetry": 0.45, "isotope": "45Sc", "quadrupole_coupling_size_MHz": 10.1, "highest_NQR_line_MHz": 2.12}, "Pt": {"Vzz_1e21_V_per_m2": -3.89, "asymmetry": 0.33, "Vzz_axis": "towards a neighbouring Sc"}, "Ga": {"Vzz_1e21_V_per_m2": 4.59, "asymmetry": 0.08, "isotope": "69Ga", "quadrupole_coupling_size_MHz": 19.0, "highest_NQR_line_MHz": 9.5}}}, "structure": {"cell": {"a": 17.531, "b": 4.585, "c": 6.103, "beta": 104.6}, "sites": [["Sc", "4i", 0.0909, 0, 0.4623], ["Sc", "4i", 0.1554, 0, 0.9936], ["Sc", "4i", 0.2839, 0, 0.6734], ["Sc", "4i", 0.4745, 0, 0.2171], ["Pt", "2a", 0, 0, 0], ["Ga", "4i", 0.3179, 0, 0.2479]], "relaxed_in": "r²SCAN", "starting_structure": "a calculated one from the Alexandria database"}, "ground_state": {"method": "r²SCAN", "program": "dft", "energy_above_hull_meV_per_atom": 73, "magnetic_order": "none"}, "notes_on_the_results": {"notes": ["By Löwdin's projections in the DFT code, Pt's d orbitals hold 8.98 electrons, and dxy + dx²−y² − (dxz + dyz)/2 − dz² is −0.02, with z along the axis of Vzz. These counts move charge from anions to cations, so they compare only between sites with like neighbours, and to about 0.03 electron. A positive imbalance makes Vzz more positive, but uneven p orbitals, which aren't counted, often outweigh it.", "The gradient at Pt is what is left of large parts that cancel.", "At Sc1, Sc2, Sc3, Sc4 and Ga, a coarser mesh of k-points may change the gradient by up to a quarter, or by 0.04 × 10²¹ V/m² where it is small.", "Where the asymmetry is near 1, Vzz's sign and axis say little."]}, "run_times": {"this_property": ["r²SCAN single point with electric field gradients (11 atoms, 768 k-points): 1.7 min on 4 vCPUs (Intel Xeon).", "r²SCAN single point with electric field gradients on a coarser k-mesh as a check (11 atoms, 405 k-points): 38 s on 4 vCPUs (Intel Xeon).", "r²SCAN single point (11 atoms, 405 k-points): 20 s on 16 vCPUs (AMD EPYC).", "Together these used 15 vCPU-minutes."]}}